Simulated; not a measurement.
{"formula": "MgS2O6F2", "space_group": "P-3", "property": "one free layer's structure and bands, and the energy to peel it off the crystal", "method": {"name": "r²SCAN+rVV10, with HSE06 for the gap that is marked so", "program": "dft", "known_error": "In our tests its exfoliation energies lay within the wide scatter of measurements for three crystals and 35% under the one measurement for a fourth, the gaps of 11 monolayers were on average a fifth narrower than tunnelling spectra give on a substrate (which itself narrows them), and the ionisation energies of three dichalcogenides were within 0.15 eV of the usual values on a substrate, so that with the narrow gaps their affinities came out 0.4 to 0.6 eV too large, while wide-gap BN's ionisation energy was 1.5 eV too small. Those tests were all without HSE06."}, "notes": ["The layer's values leave out spin–orbit coupling.", "The shortest contact between the crystal's layers is F–F.", "The layer was relaxed with about 14 Å of vacuum between its images, keeping its symmetry, and wasn't tested for distortions or unstable vibrations. Its cell is converged to about 0.3% by its stress, with any steps made between relaxations in fixed cells.", "The space group and the ground state are the bulk crystal's, as are the sizes of the errors in the later notes, though their warnings about the method hold for the layer too.", "The remaining notes are on the crystal's structure and ground state.", "The gap in r²SCAN+rVV10 is typically 20 to 30% too narrow, by our tests."], "caution": "Some of these results are doubtful; see the notes after them.", "values": {"exfoliation_energy_meV_per_Å2": 11.9, "exfoliation_energy_meV_per_atom": 24, "layer_band_gap_eV": 7.31, "layer_gap_is_direct": false, "layer_least_direct_gap_eV": 7.65, "layer_valence_top_at": "M", "layer_conduction_bottom_at": "Γ", "layer_band_gap_hse06_eV": 8.39, "layer_ionisation_energy_eV": 8.66, "layer_electron_affinity_eV": 1.35, "layer_magnetic_order": "none", "layer_thickness_between_outermost_nuclei_Å": 6.18, "layer_strain_when_freed_percent": -0.6, "layer_spacing_in_the_crystal_Å": 6.52, "shortest_contact_between_layers_Å": 2.93}, "structure": {"free_layer": {"layer_group_in_its_standard_setting": "p-3", "cell": {"a": 5.009, "b": 5.009, "gamma": 120.0}, "columns": ["element", "x", "y", "height_Å"], "atoms": [["Mg", 0.0, 0.0, 0.0], ["S", 0.3333, 0.6667, -1.534], ["S", 0.6667, 0.3333, 1.534], ["O", 0.0799, 0.3658, -1.194], ["O", 0.2859, 0.9201, -1.194], ["O", 0.6342, 0.7141, -1.194], ["O", 0.3658, 0.2859, 1.194], ["O", 0.7141, 0.0799, 1.194], ["O", 0.9201, 0.6342, 1.194], ["F", 0.3333, 0.6667, -3.088], ["F", 0.6667, 0.3333, 3.088]], "relaxed_in": "r²SCAN+rVV10"}, "bulk_crystal": {"cell": {"a": 5.038, "c": 6.515}, "sites": [["Mg", "1a", 0, 0, 0], ["S", "2d", "1/3", "2/3", 0.2345], ["O", "6g", 0.0851, 0.3654, 0.1827], ["F", "2d", "1/3", "2/3", 0.4734]], "relaxed_in": "r²SCAN+rVV10", "starting_structure": "a guess, made by putting other elements into another crystal's structure, and relaxing or resizing it with learned potentials"}}, "ground_state": {"method": "r²SCAN+rVV10", "program": "dft", "energy_above_hull_meV_per_atom": 0, "magnetic_order": "none"}, "notes_on_the_results": {"notes": ["Where the edges lie is less sure than the gap, since other valleys may come close.", "In HSE06, by the DFT code, at the same positions and without spin–orbit coupling, the layer's gap is 8.39 eV, indirect by 0.35 eV. The crystal's gap in HSE06 is 8.36 eV.", "The lowest empty level lies so near the vacuum's that it may be a diffuse state, which spreads out from the layer's faces. Its depth, and so the gap and the affinity, can depend much on the functional."]}, "run_times": {"this_property": ["r²SCAN+rVV10 single point, 7 runs (11 atoms): from 6 s to 13 s (both of those: 5×5×5 k-mesh) on 4 vCPUs (AMD EPYC), summing to 56 s.", "r²SCAN+rVV10 relaxation in a fixed cell, 3 runs (11 atoms, 25 k-points, cell with vacuum): from 7 s (6 steps) to 10 s (7 steps) on 16 vCPUs (AMD EPYC), summing to 25 s.", "r²SCAN+rVV10 single point with band energies (11 atoms, 25 k-points, bands at 25 k-points, cell with vacuum): 14 s on 4 vCPUs (AMD EPYC).", "r²SCAN+rVV10 single point with band energies (11 atoms, 25 k-points, bands at 56 k-points, cell with vacuum): 7 s on 16 vCPUs (AMD EPYC).", "HSE06 single point with band energies, 2 runs (11 atoms): 6 s (36 k-points, bands at 1 k-point) and 14 s (16 k-points, bands at 4 k-points, cell with vacuum) on 16 vCPUs (AMD EPYC).", "Together these used 19 vCPU-minutes."]}}